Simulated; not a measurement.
{"molecule": "AsH2(SiMe3)", "what": "The cross section and rate for the ionisation of (trimethylsilyl)arsine by electrons, with its polarisability, in the gas", "formula": "C3H11AsSi", "ligands": {"SiMe3": "trimethylsilyl"}, "about": "Each species is calculated as one molecule in vacuum, in its lowest form found. Molecules are chosen to fill series, and some have never been made.", "series": ["The ions of MH2(SiMe3), in the gas", "The ions of As(SiMe3)X2, in the gas", "The ions of AsH2X, in the gas"], "method": {"structure": "The lowest form found of the neutral, a singlet, from starts that the learned potential OrbMol-v2 proposed. It was relaxed in ωB97X-D3(BJ), in PySCF.", "cross_section": "The binary-encounter-Bethe (BEB) model of Kim and Rudd (Phys. Rev. A 50, 3954), a formula with no fitted constant, on the binding and kinetic energies of Hartree–Fock orbitals from PySCF 2.15.1. Those are in def2-TZVP. The level with the largest share (95%) of the orbital that ωB97X-D3(BJ)'s ion lacks is moved to ωB97M-V's vertical ionisation energy, as is any that lies above that, and the others keep Hartree–Fock's energies, which are often too deep. The rates depend strongly on those levels, so they're rougher than the peak. It's the total over all the ions that a collision gives, but leaves out excitation followed by autoionisation. Orbitals of like energies are listed together. Atoms beyond Ne have that basis uncontracted, and SBKJC core potentials, after Huo and Kim (Chem. Phys. Lett. 319, 576). Ionisation from those cores is left out.", "on_G₀W₀'s_levels": "The same sum, on ωB97X-D3(BJ)'s orbitals in that basis, with their binding energies from PySCF's G₀W₀ (density-fitted, by analytic continuation), and with no level moved. Each estimates a band of the photoelectron spectrum, without spin–orbit coupling, though beyond about 20 eV a real band often breaks up into satellites. Levels that DFT puts deeper than 40 eV only keep DFT's energies, and are marked so. A level's make-up is Löwdin's, in the free atoms' orbitals.", "dipole_and_polarisability": "ωB97M-V without its VV10 term, in PySCF, with all electrons in x2c-TZVPPall and diffuse functions. The polarisability is the electronic part alone, from the dipole in small static fields."}, "checks_against_measurements": ["On 13 measured peak cross sections of main-group molecules (etchants, CO2 and halides of Si, Ga, Ge and Sn), BEB on Hartree–Fock's levels is off by a mean of 1.54 Å² (20.6%), and it misses the limits that were set beforehand (20% in values, 50% in their differences, and 85% of those with the right sign). Its mean signed error is -9.8%, and its largest is 3.71 Å². Its differences between related molecules are 38% off, and 10 of the 11 that are clearly not zero have the right sign. On those 13, BEB on G₀W₀'s levels is off by 22.7%, and misses the limits too. On 7 more (alcohols, oxides of nitrogen and C2H2), which are too few to judge, the two are off by 12.5% and 20.6%, or 16.1% and 19.5% with a rough value for SiMe4.", "The rates, and the cross sections away from the peak, aren't checked.", "On 240 measured photoelectron bands up to 20 eV, of 50 small closed-shell molecules with no metal (matched in order), G₀W₀ is off by a mean of 0.24 eV (1.6%) and at most 1.0 eV, which passes the limit of 3% that was set beforehand. On 58 measured first bands of closed shells, many with heavy atoms, G₀W₀ is off by a mean of 0.15 eV (1.3%) and at most 0.5 eV, which passes the limit of 3% that was set beforehand. Radicals' aren't checked.", "On 16 measured polarisabilities (of hydrides, halides, three metallocenes and OsO4), ωB97M-V is off by a mean of 0.31 Å³ (3.6%), which passes the limit of 6% that was set beforehand, as do its trends. It had no case like this one, so this counts as unchecked."], "vertical_ionisation_energy_eV": {"ωB97M-V": 8.89, "PBE0-D3(BJ)": 8.81, "r²SCAN-D4": 8.78, "B2GP-PLYP-D3(BJ)": 8.89, "CCSD(T)": 9.0}, "Hartree–Fock_orbitals_[binding_eV,kinetic_eV,electrons]": [[9.2, 15.4, 2, "moved to the ionisation energy"], [11.0, 18.7, 2], [12.0, 26.8, 4], [13.2, 16.0, 2], [14.5, 26.7, 2], [14.9, 25.4, 4], [15.4, 23.4, 6], [16.9, 19.2, 2], [22.3, 10.5, 2], [25.2, 33.0, 4], [26.5, 27.5, 2], [304.9, 435.9, 6]], "BEB_cross_section_Å²": {"10 eV": 0.289, "12 eV": 0.945, "15 eV": 2.75, "20 eV": 6.86, "30 eV": 12.3, "50 eV": 16.3, "70 eV": 16.7, "100 eV": 15.8, "200 eV": 12.0, "500 eV": 6.83, "1000 eV": 4.08}, "its_peak": {"eV": 66, "Å²": 16.8}, "BEB_rate_coefficient_for_Maxwellian_electrons_m³_per_s": {"kT = 2 eV": {"value": 5.4e-16, "with_the_methods'_highest_and_lowest_ionisation_energies": [5.2e-16, 5.7e-16]}, "kT = 3 eV": {"value": 4.1e-15, "with_the_methods'_highest_and_lowest_ionisation_energies": [3.9e-15, 4.2e-15]}, "kT = 5 eV": {"value": 2.5e-14, "with_the_methods'_highest_and_lowest_ionisation_energies": [2.5e-14, 2.5e-14]}, "kT = 10 eV": {"value": 1.2e-13, "with_the_methods'_highest_and_lowest_ionisation_energies": [1.2e-13, 1.3e-13]}}, "on_G₀W₀'s_levels": {"G₀W₀_levels_[binding_eV,kinetic_eV,electrons,make-up]": [[9.1, 16.1, 2, "68% As 4p"], [10.6, 20.8, 2, "35% As 4p, 25% C 2p"], [11.1, 28.5, 2, "65% C 2p"], [11.4, 24.7, 2, "50% C 2p"], [12.6, 16.6, 2, "51% H 1s, 39% As 4p"], [13.7, 27.3, 2, "58% C 2p, 39% H 1s"], [14.0, 25.7, 4, "58% C 2p, 37% H 1s"], [14.6, 23.5, 6, "57% C 2p, 33% H 1s"], [15.6, 19.3, 2, "50% C 2p, 24% Si 3s"], [19.7, 11.2, 2, "57% As 4s, 25% H 1s"], [22.2, 33.9, 4, "52% C 2s, 37% H 1s"], [23.1, 27.0, 2, "47% C 2s, 32% H 1s"], [279.0, 435.5, 6, "99% C 1s", "DFT's"]], "BEB_cross_section_Å²": {"10 eV": 0.227, "12 eV": 1.09, "15 eV": 3.32, "20 eV": 7.93, "30 eV": 14.0, "50 eV": 18.0, "70 eV": 18.4, "100 eV": 17.3, "200 eV": 13.1, "500 eV": 7.35, "1000 eV": 4.38}, "its_peak": {"eV": 64, "Å²": 18.4}, "BEB_rate_coefficient_for_Maxwellian_electrons_m³_per_s": {"kT = 2 eV": 6e-16, "kT = 3 eV": 4.6e-15, "kT = 5 eV": 2.9e-14, "kT = 10 eV": 1.4e-13}, "agreement": "Its first level, at 9.06 eV, is 2% above ωB97M-V's vertical ionisation energy. Its peak is 10% above that on Hartree–Fock's levels, and its rate at kT = 3 eV is 14% above theirs."}, "in_ωB97M-V": {"dipole_moment_D": 1.44, "mean_polarisability_Å³": 14.9}, "atoms_in_ωB97X-D3(BJ)_Å": "As 0.000 0.000 0.000; H -0.909 -0.281 1.185; H 1.017 0.746 0.849; C -1.472 3.049 0.909; Si -1.154 1.966 -0.584; C -0.098 2.879 -1.831; C -2.777 1.448 -1.362; H -2.013 3.965 0.617; H -2.078 2.519 1.659; H -0.527 3.349 1.387; H -0.603 3.800 -2.167; H 0.873 3.166 -1.395; H 0.099 2.256 -2.717; H -2.608 0.809 -2.244; H -3.398 0.884 -0.648; H -3.351 2.331 -1.686", "run_times": ["ωB97X-D3(BJ) relaxations of a neutral species, with its vibrations, and its single points in four functionals and with spin–orbit coupling, and its ions at that structure, its Hartree–Fock orbitals and its dipole in small fields, in PySCF (16 atoms): 423 s on 8 vCPUs (AMD EPYC).", "ωB97X-D3(BJ) single points of a neutral and its cation, with the neutral's Hartree–Fock orbitals and G0W0 levels, in PySCF (16 atoms): 98 s on 4 vCPUs (AMD EPYC)."]}